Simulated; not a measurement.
{"formula": "Cs2CeScSe4", "space_group": "P-3m1", "property": "band gap", "method": {"name": "HSE06, without phonons or spin–orbit coupling", "program": "dft", "known_error": "We have no test on such magnets, and in our tests on 44 magnetic insulators of 3d metals HSE06 missed the measured gap by 0.7 eV on average."}, "notes": ["The least direct gap is taken within one spin.", "The remaining notes are on the crystal's structure and ground state.", "r²SCAN leaves the 4f electron of trivalent Ce at the Fermi level, which can make an insulator a metal. A partly filled 4f shell has several states in r²SCAN, and a calculation can end in one that is up to 0.1 eV per atom above the lowest.", "r²SCAN+rVV10 can choose the wrong magnetic order, or give one to a crystal that really has none."], "caution": "The crystal's structure or ground state is in some doubt; see the notes after the results.", "structure": {"cell": {"a": 4.206, "c": 16.564}, "sites": [["Cs", "2d", "1/3", "2/3", 0.2586], ["Ce", "1a", 0, 0, 0], ["Sc", "1b", 0, 0, 0.5], ["Se", "2d", "1/3", "2/3", 0.5842], ["Se", "2d", "1/3", "2/3", 0.8981]], "relaxed_in": "r²SCAN+rVV10", "starting_structure": "a calculated one from the Open Quantum Materials Database"}, "values": {"band_gap_eV": 2.48, "gap_type": "indirect", "valence_top_at": "Γ", "conduction_bottom_at": "M", "least_direct_gap_eV": 2.66, "least_direct_gap_at": "M"}, "ground_state": {"method": "r²SCAN+rVV10", "program": "dft", "energy_above_hull_meV_per_atom": 31, "band_gap_eV": 0.46, "magnetic_order": "ferromagnetic", "kind_of_order_is_decided_in_this_method": false}, "notes_on_the_results": {"notes": ["Both edges belong to the majority spin.", "The remaining notes are on the crystal's structure and ground state.", "The magnetic order is undecided, since the lowest states are too close to rank with confidence.", "The magnetic order is in doubt, since the runs that ranked the orders may have filled the orbitals differently."]}, "run_times": {"this_property": ["HSE06 single point with band energies (8 atoms, 36 k-points, bands at 4 k-points, spin-polarised): 2.8 min on 16 vCPUs (Intel Xeon)."]}}